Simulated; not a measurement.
{"formula": "Li3CaCrN3", "space_group": "R-3", "property": "effective masses", "method": {"name": "r²SCAN without spin–orbit coupling or phonons, as the bare bands' conductivity masses, averaged over each edge's carriers at 300 K", "program": "The DFT code and BoltzTraP2 26.3.1"}, "notes": ["A carrier's mass is the harmonic mean over directions.", "The distance to the next band is the least at one k-point, among the states within 0.1 eV of the edge.", "The moments are held in their order, which a real crystal may have lost at 300 K. Another order, even of nearly the same energy, can halve or double a heavy mass.", "Values are capped at 50 mₑ. A heavier mass is only rough, and the interpolation's noise can make it far too light.", "The remaining notes are on the crystal's structure and ground state.", "r²SCAN can choose the wrong magnetic order, or give one to a crystal that really has none.", "r²SCAN puts the magnetic metals Cr, Fe and Co too low in energy beside many of their compounds, so this crystal's energy above the hull may be too high."], "caution": "Some of these results are doubtful; see the notes after them.", "structure": {"cell": {"a": 5.696, "c": 18.429}, "sites": [["Li", "18f", 0.0234, 0.3917, 0.3707], ["Ca", "6c", 0, 0, 0.1623], ["Cr", "6c", 0, 0, 0.4383], ["N", "18f", 0.0055, 0.3012, 0.5872]], "relaxed_in": "r²SCAN", "starting_structure": "a calculated one from the Open Quantum Materials Database"}, "values": {"electron_mass_mₑ": 4.2, "electron_masses_by_direction_mₑ": {"in the ab plane": 2.9, "along c": "over 50"}, "electron_density_of_states_mass_mₑ": 7.5, "effective_density_of_conduction_states_at_300_K_per_cm3": 5.1e+20, "distance_to_the_next_conduction_band_of_its_spin_eV": 0.08, "hole_mass_mₑ": 11, "hole_masses_by_direction_mₑ": {"in the ab plane": 7.2, "along c": "over 50"}, "hole_density_of_states_mass_mₑ": 20, "effective_density_of_valence_states_at_300_K_per_cm3": 2.3e+21, "distance_to_the_next_valence_band_of_its_spin_eV": 0.0}, "ground_state": {"method": "r²SCAN", "program": "dft", "energy_above_hull_meV_per_atom": 1, "magnetic_order": "antiferromagnetic"}, "notes_on_the_results": {"notes": ["Electrons: 2.90 mₑ in the ab plane and 52 along c, with a harmonic mean of 4.23. Their density-of-states mass, with all bands and valleys, is 7.48 mₑ. At the edge's own wavevector, the next band of its spin lies 0.18 eV higher. Among the states within 0.1 eV of the edge, that vertical distance falls to about 0.08 eV.", "Holes: 7.24 mₑ in the ab plane and 150 along c, with a harmonic mean of 10.6. Their density-of-states mass, with all bands and valleys, is 20.3 mₑ. At the edge's own wavevector, the next band of its spin lies 0.01 eV lower. Among the states within 0.1 eV of the edge, that vertical distance falls to zero.", "The gap of these bands, 0.72 eV, is well under HSE06's, 1.90, but HSE06 can overstate the gaps of such compounds, so either may be the nearer.", "The magnetic cell is twice as large as the crystal's primitive cell. That folds the bands, so the next band can be the same one, brought from another wavevector.", "The remaining notes are on the crystal's structure and ground state.", "Without a U, the gap in r²SCAN of a compound with moments on an open d shell can be several times too narrow."], "on_the_method": {"known_error": "We have no test on magnets or on bands as narrow as its electrons' and holes', whose masses depend strongly on the functional, and whose real carriers often hop as small polarons."}}, "run_times": {"this_property": ["r²SCAN single point with band energies, 5 runs (32 atoms, 121 k-points, spin-polarised): from 12 s (bands at 36 k-points) to 2.6 min (bands at 320 k-points) on 16 vCPUs, summing to 5.5 min.", "BoltzTraP2, band interpolation and Boltzmann transport (32 atoms, 12 bands, 174 irreducible k-points): 8 s on 4 vCPUs (AMD EPYC).", "Together these used 88 vCPU-minutes."]}}